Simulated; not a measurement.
{"formula": "BaAlF5", "space_group": "C2/c", "property": "refractive index and optical absorption", "method": {"name": "r²SCAN by independent particles, moved to HSE06's gap, without excitons, local fields, phonons or spin–orbit coupling", "program": "dft", "known_error": "In our tests on 54 crystals with direct gaps over 1.2 eV, it missed the refractive index measured below the gap by 3% on average, while Abbe numbers were about a quarter too high, and absorption near the edge was often only half the measured."}, "notes": ["The onsets rest on HSE06's gap, which is too narrow in such halides, and leave out excitons, which lower a real edge and so take back part of that error. In our tests on five, that gap lay from 1.5 eV under the measured edge of absorption to 0.3 above it.", "The remaining notes are on the crystal's structure and ground state.", "The gap of a halide in r²SCAN is typically 25 to 35% too narrow, by our tests."], "caution": "The crystal's structure or ground state is in some doubt; see the notes after the results.", "values": {"refractive_index_at_long_wavelengths": 1.45, "electronic_permittivity": 2.12, "refractive_index_at_589_nm": 1.46, "refractive_index_at_589_nm_by_polarisation": {"at 4° from a": 1.45, "along b": 1.45, "nearly perpendicular to the ab plane": 1.48}, "birefringence_at_long_wavelengths": 0.027, "birefringence_at_589_nm": 0.028, "abbe_number": 110, "onset_of_direct_absorption_at_1_per_μm_eV": 9.54, "onset_above_band_gap_eV": 0.42, "onset_of_direct_absorption_at_10_per_μm_eV": 10.5, "direct_absorption_at_589_nm_per_μm": 0, "efficiency_of_an_ideal_solar_cell_0.5_μm_thick_by_direct_absorption_percent": 0.0}, "structure": {"cell": {"a": 7.36, "b": 7.279, "c": 7.328, "beta": 92.47}, "sites": [["Ba", "4e", 0, 0.4539, 0.25], ["Al", "4a", 0, 0, 0], ["F", "4e", 0, 0.0623, 0.25], ["F", "8f", -0.0474, 0.235, 0.9475], ["F", "8f", 0.2381, -0.0454, 0.4997]], "relaxed_in": "r²SCAN", "starting_structure": "a calculated one from the Alexandria database"}, "ground_state": {"method": "r²SCAN", "program": "dft", "energy_above_hull_meV_per_atom": 44, "magnetic_order": "none"}, "notes_on_the_results": {"notes": ["Every transition is moved up by 1.48 eV, which makes the least direct gap 9.13 eV, as in HSE06. That is also its band gap.", "The transition across r²SCAN's least direct gap, at Γ, is forbidden or nearly so: its Kane energy 2|p|²/m is under 0.01 eV. The first transition at that point whose mean Kane energy is 1 eV or more lies 0.69 eV higher.", "Direct absorption that is under 1 per μm, but can still matter in a thick piece, begins at the least direct gap of 9.13 eV.", "Some polarisation reaches 1 per μm at 9.49 eV, and at 9.82 eV all of them do, a spread of 0.33 eV. The first polarisation lies at 10° from a and the last along c, 76° apart.", "Up to 16 eV, the mean ε₂, smoothed by 0.1 eV, has a peak of 2.3 at 12.7 eV.", "The remaining notes are on the crystal's structure and ground state.", "The crystal's relaxation moved far from the starting structure.", "The crystal lies 44 meV per atom above another structure of this formula, a measured one (COD 1000129) in space group P2_12_12_1."]}, "run_times": {"this_property": ["HSE06 single point with band energies (14 atoms, 30 k-points, bands at 4 k-points): 17 s on 16 vCPUs (Intel Xeon).", "r²SCAN single point with independent-particle optics (14 atoms, 96 k-points, 48-point k-mesh for the optics, 110 bands, k·p interpolation between the k-points): 2.3 min on 4 vCPUs (Intel Xeon).", "r²SCAN single point with independent-particle optics (14 atoms, 96 k-points, 1 k-point for the optics, 45 empty bands): 28 s on 4 vCPUs (Intel Xeon).", "Together these used 16 vCPU-minutes."]}}